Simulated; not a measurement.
{"formula": "Sc6Co2Ga", "space_group": "Immm", "property": "orbital make-up of the electronic states", "method": {"name": "r²SCAN, with Löwdin's projections of the states", "program": "our DFT code", "known_error": "In our tests on 61 crystals, our DFT code and VASP agreed within 0.05 eV on a centre and 1 point on a share nine times in ten, but another choice of orbitals often changes a share by 10 to 60% of itself, and typically moves a centre by 0.1 eV, or by 0.3 for an early metal's d and 0.7 for a metal's p."}, "notes": ["Our DFT code projects the states on free atoms' orbitals, made orthogonal by Löwdin's method, and our own script averages over energy, so counts and shares are approximate.", "A shell's centre is the mean energy of the middle 80% of its filled states, over all its element's atoms, and its marks are the means around their 10% and 90% points. Its count includes its share of the bonds, so a formally empty shell has one too.", "Energies are from the Fermi level, and states are counted down to −12 eV, or −17 for Sc 3d, Ga 4s and Ga 4p. A shell may have gaps between its marks, so its centre is a mean and needn't be a level. Weight in a distant band can pull a mark far out, and the centre too.", "Densities of states are of both spins, and are converged to about 5%, except beside narrow peaks and in dips. Those at the Fermi level are averaged over about 0.1 eV, so beside a steep edge they take in its tail.", "The rest of the states lies in shells that aren't named, such as most elements' outer s, or in no orbital, as between the atoms. Most metals' empty p shells aren't projected on, so their neighbours' counts and shares take in part of that weight.", "The d shell of Sc is wide enough to take in part of the neighbours' states, so its weight in the filled states and at the Fermi level can be too high.", "The remaining notes are on the crystal's structure and ground state.", "r²SCAN puts the magnetic metals Cr, Fe and Co too low in energy beside many of their compounds, so one that has been made can seem unstable, most of all where that element is among its competing phases."], "caution": "The crystal's structure or ground state is in some doubt; see the notes after the results.", "structure": {"cell": {"a": 8.657, "b": 8.816, "c": 9.122}, "sites": [["Sc", "8l", 0, 0.2988, 0.2396], ["Sc", "8m", 0.1936, 0, 0.1745], ["Sc", "8n", 0.2795, 0.3166, 0], ["Co", "4g", 0, 0.1566, 0], ["Co", "4i", 0, 0, 0.3801], ["Ga", "2b", 0, 0.5, 0.5], ["Ga", "2d", 0.5, 0, 0.5]], "relaxed_in": "r²SCAN", "starting_structure": "a calculated one from the Alexandria database"}, "values": {"filled_shells": {"Sc 3d": {"electrons_per_atom": 1.8, "centre_eV": -1.39, "lower_mark_eV": -3.1, "upper_mark_eV": -0.2}, "Co 3d": {"electrons_per_atom": 8.0, "centre_eV": -1.72, "lower_mark_eV": -2.7, "upper_mark_eV": -0.7}, "Ga 4s": {"electrons_per_atom": 1.3, "centre_eV": -6.32, "lower_mark_eV": -7.2, "upper_mark_eV": -3.4}, "Ga 4p": {"electrons_per_atom": 2.9, "centre_eV": -1.87, "lower_mark_eV": -3.7, "upper_mark_eV": -0.6}}, "states_at_the_fermi_level_per_eV_per_atom": 0.81, "mean_states_per_eV_per_atom_in_ranges_from_the_fermi_level": {"−1.5 to 0 eV": 1.13, "−0.3 to 0 eV": 0.88, "0 to 0.3 eV": 0.64, "0 to 1.5 eV": 1.11}, "shares_at_the_fermi_level_percent": {"Sc 3d": 68, "Co 3d": 13, "Ga 4p": 3, "the rest": 16}, "states_at_the_fermi_level_per_eV_per_atom_of_its_element": {"Sc 3d": 0.82, "Co 3d": 0.48, "Ga 4s": 0.017, "Ga 4p": 0.19}}, "ground_state": {"method": "r²SCAN", "program": "our DFT code", "energy_above_hull_meV_per_atom": 28, "magnetic_order": "antiferromagnetic", "kind_of_order_is_decided_in_this_method": false}, "notes_on_the_results": {"notes": ["Within 1.5 eV of the Fermi level the density of states, per eV and atom and averaged over about 0.1 eV, is highest (1.82) at +1.30 eV. Within 1.5 eV of the Fermi level it is lowest (0.58) at +0.20 eV.", "The remaining notes are on the crystal's structure and ground state.", "The magnetic order is undecided, since the lowest states are too close to rank with confidence. DFT often gives a metal weak moments that the real one lacks, so this one's may not be real."]}, "run_times": {"this_property": ["Our DFT code, r²SCAN single point with density of states (36 atoms, 4×4×4 k-mesh, 8×8×8 k-mesh for the density of states, spin-polarised): 29 min on 32 vCPUs (Intel Xeon)."]}}